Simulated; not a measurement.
{"formula": "K4B10O15(OH)4", "space_group": "C2/c", "property": "point defect", "of": {"defect": "Cl on O's site", "site": ["O", "8f", 0.019, 0.2063, 0.6299]}, "method": {"name": "r²SCAN supercell at one k-point, searched from several starting structures in PBEsol, corrected for its size, and set against HSE06's band edges", "program": "VASP 6.6.1, with our DFT code for the band edges and the permittivity, and pydefect 0.10.1 for the correction"}, "notes": ["The remaining notes are on the crystal's structure and ground state.", "The gap in r²SCAN is typically 20 to 30% too narrow, by our tests."], "caution": "Some of these results are doubtful; see the notes after them.", "structure": {"cell": {"a": 18.021, "b": 6.852, "c": 13.239, "beta": 95.19}, "sites": [["K", "8f", 0.0611, 0.1333, 0.4326], ["K", "8f", 0.2162, 0.3907, 0.347], ["H", "8f", 0.0625, 0.3428, 0.2239], ["H", "8f", 0.1684, 0.0912, 0.8451], ["B", "8f", 0.036, 0.34, 0.83], ["B", "8f", 0.0828, 0.1569, 0.6879], ["B", "8f", 0.109, 0.3909, 0.9977], ["B", "8f", 0.1303, 0.1645, 0.1453], ["B", "8f", 0.2259, 0.4038, 0.0993], ["O", "4e", 0, 0.5392, 0.25], ["O", "8f", 0.019, 0.2063, 0.6299], ["O", "8f", 0.0731, 0.4598, 0.9104], ["O", "8f", 0.0887, 0.2327, 0.0495], ["O", "8f", 0.0939, 0.2267, 0.233], ["O", "8f", 0.0957, 0.2191, 0.7866], ["O", "8f", 0.136, 0.0474, 0.6455], ["O", "8f", 0.1739, 0.4949, 0.0317], ["O", "8f", 0.2049, 0.0123, 0.8883], ["O", "8f", 0.2089, 0.2414, 0.1503]], "relaxed_in": "r²SCAN", "starting_structure": "a measured one from the Crystallography Open Database"}, "values": {"host_band_gap_eV": 7.01, "stable_charges": [1, -1], "transition_levels": [{"charges": "+1/-1", "above_valence_band_eV": 4.8, "below_conduction_band_eV": 2.21}], "formation_energy_with_fermi_level_at_valence_band_top_eV": {"+1": 0.07, "0": 5.72, "-1": 9.67}, "formation_energy_with_fermi_level_in_mid_gap_eV": 3.57, "growth_for_these_energies": {"favours_the_defect": "most", "chemical_potentials_from_elements_at_0_K_eV": {"Cl": -1.65, "O": -1.8}, "in_equilibrium_with": ["H₂ gas at 1000 K and 1 bar", "solid KCl from the Materials Project", "solid K₃B₆O₁₀Cl from the Materials Project", "solid KB₅O₇(OH)₂·H₂O from the Materials Project"]}}, "ground_state": {"method": "r²SCAN", "program": "our DFT code", "energy_above_hull_meV_per_atom": 0, "magnetic_order": "none"}, "notes_on_the_results": {"notes": ["Charges from +1 to −1 were calculated, in a supercell of 148 atoms whose images lie 9.6 Å apart. There, at one mean-value k-point, away from Γ, VASP relaxed 15 defect structures with PBEsol, and then, with r²SCAN, the best at each charge that the defect held. A relaxation stops, often at its first step in the second functional, once it is predicted to gain under 4 meV more in the first or 8 meV in the second, and that gain is counted. One that runs out of steps may have up to 50 meV left. The size correction (after Kumagai and Oba) uses a static permittivity of 4.8 to 5.6 by axis. Of three sites it is on the one that is lowest at a charge of +1, by 0.23 and 0.71 eV in PBEsol. Its other charges were started only there, and on another site its levels may differ. Of the ten sites that O has, only three were calculated.", "Aligned by the mean electrostatic potential, HSE06's valence-band top lies 0.85 eV below r²SCAN's, and its conduction-band bottom 0.30 eV above r²SCAN's, whose gap is 5.85 eV with the supercell's settings. Unless it is said below, a deep level stays put while those edges move, so its depth changes by that edge's shift.", "The level (+1/−1) takes more than one electron at once (negative U), and there the charge 0 lies 0.85 eV higher.", "At a charge of +1, it has 1 B at 1.80 Å, where O had 2 B at 1.37 to 1.48 Å (of which 1 B is now 2.43 Å away), and lies 0.4 Å off the site. At a charge of −1, it has 1 B at 1.78 Å, where O had 2 B at 1.37 to 1.48 Å (of which 1 B is now 3.09 Å away), and lies 1.1 Å off the site, and one H atom has moved 1.5 Å off its site.", "Cl₂, H₂ and O₂ are taken as no richer than at 1000 K and 1 bar, and all else is at 0 K. The supercell's shape and volume were held, and the strain around this Cl reaches its images, so the formation energies may be too high or too low.", "Only the nearest neighbours are listed, so longer bonds may be left out. HSE06 often makes so wide a gap too narrow, by a few tenths of an eV or, in the widest, by over 2 eV, so levels may lie further from one edge or both than is given, and one just inside the true gap may be missed. The edges' error also passes into the formation energies of charged states, and of those with a shallow or localised carrier."], "on_the_method": {"known_error": "Twenty donors' levels were 0.15 eV from measured ones on average, but the seven deeper than 0.1 eV were 0.4 off and the worst 1.4; formation energies were 0.5 eV off for Schottky and Frenkel pairs, nearly all in halides, and a like calculation of neutral oxygen vacancies was 0.8 eV off."}}, "run_times": {"this_property": ["Our DFT code, r²SCAN single point (74 atoms, 15 k-points): 25 s on 16 vCPUs (Intel Xeon).", "Our DFT code, HSE06 single point with band energies (74 atoms, 9 k-points, bands at 1 k-point): 3.9 min on 32 vCPUs (Intel Xeon).", "Our DFT code, r²SCAN single point with band energies (74 atoms, 30 k-points, bands at 4 k-points): 21 s on 16 vCPUs (Intel Xeon).", "Our DFT code, r²SCAN DFPT Γ-point phonons, permittivity and Born charges with their ground state (74 atoms, 15 k-points, further k-points of its own for the field's response): 6.8 min on 16 vCPUs (Intel Xeon).", "pydefect, finite-size charge corrections, 13 runs: 1 to 4 s each on 4 vCPUs, summing to 28 s.", "Its runs, timed or not, include those on the perfect crystal, and any on an element, but not those behind its hull of competing phases."]}}